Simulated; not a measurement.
{"formula": "Mg16Al13", "space_group": "R3m", "property": "Bader charges", "method": {"name": "r²SCAN, with Bader's analysis of the density", "program": "our DFT code", "known_error": "In our tests on over 100 crystals, our DFT code's and VASP's mean charges of an element differed by 0.01 e in the median, and by about 0.3 e at most, in perchlorates, where our DFT code's match a calculation with all the electrons."}, "notes": ["Sites are numbered by element in the order of the structure's list, and are given only where an element's atoms differ by 0.05 e or more.", "A Bader charge is not an oxidation state: in a salt it's usually smaller, and in an alloy it also counts how the atoms share the space.", "Our own script averages the atoms' charges, and gives any maximum of the density on a bond between two like atoms of a non-metal or metalloid to those atoms.", "Electrons between the atoms, as in an electride, count as an atom's unless the density has a maximum there."], "values": {"mean_charges_e": {"Mg": 1.38, "Al": -1.7}, "charges_of_unlike_sites_e": {"Mg1": 1.52, "Mg2": 1.41, "Mg3": 1.38, "Mg4": 1.32, "Mg5": 1.37, "Al1": -0.57, "Al2": -1.76, "Al3": -1.95, "Al4": -1.73}, "mean_basin_volumes_Å3": {"Mg": 8.1, "Al": 33.7}}, "structure": {"cell": {"a": 14.668, "c": 9.147}, "sites": [["Mg", "3a", 0, 0, 0], ["Mg", "9b", 0.1001, 0.8999, 0.4964], ["Mg", "9b", 0.1163, 0.8837, 0.8881], ["Mg", "9b", 0.2011, 0.7989, 0.1176], ["Mg", "18c", 0.0396, 0.3603, 0.3636], ["Al", "3a", 0, 0, 0.3168], ["Al", "9b", 0.209, 0.791, 0.6086], ["Al", "9b", 0.2707, 0.7293, 0.3722], ["Al", "18c", 0.0009, 0.1839, 0.1857]], "relaxed_in": "r²SCAN", "starting_structure": "a calculated one from the Alexandria database"}, "ground_state": {"method": "r²SCAN", "program": "our DFT code", "energy_above_hull_meV_per_atom": 12, "magnetic_order": "none"}, "notes_on_the_results": {"notes": ["The remaining notes are on the crystal's structure and ground state.", "Another structure of this formula, one from the Materials Project in space group Cm, lies 6 meV per atom below the crystal."]}, "run_times": {"this_property": ["Our DFT code, r²SCAN single point with Bader charges (29 atoms, 6×6×6 k-mesh): 45 s on 16 vCPUs (Intel Xeon)."]}}